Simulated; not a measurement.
{"material": "amorphous MgO on InGaAs₂", "family": "amorphous insulators on silicon, germanium and other cubic channels", "design": {"channel": "InGaAs2", "host": "Mg", "guest": null, "share": 0.5, "nitrogen": 0}, "what": "one periodic stack of amorphous MgO and InGaAs₂(001), with two interfaces", "formula": "Ga24In24Mg91As40O103", "method": "A stack is periodic, with two abrupt interfaces on InGaAs₂(001), and has no native oxide, interlayer, hydrogen or fixed charge. Both of the channel's faces end in Ga and In. The insulator has just enough extra anions to take the electrons of the faces' cut bonds. The channel is an unstrained, ordered cell of eight atoms, and not a random alloy. The insulator was melted and quenched between the faces by the learned potential PET-MAD, with every mass set to 25 u, under restraints that keep the channel whole, its back bonds free of anions, the anions apart and the film unpolarised. Then r²SCAN relaxed it for up to about eight steps at one k-point, with the channel's inner planes held, and lined up the two sides by the potentials at their atoms. The insulator's edges are medians over 6 cells of the glass alone, which PET-MAD quenched and r²SCAN relaxed. They are from PBE0 with 1/ε∞ of exact exchange, in one snapshot of PET-MAD's zero-point and 300 K vibrations. The channel's edges are HSE06's at r²SCAN's lattice, with the valence edge raised as spin–orbit coupling raises r²SCAN's. The code is our DFT code, but for the channel's lattice and spin–orbit shift and the glass's ε∞, which are VASP's.", "check_against_measurements": {"summary": "This method failed its check, against internal photoemission from one group on 12 channels and photoemission from seven groups on silicon. Between channels, a change in the insulator's conduction edge over the channel's valence edge was 0.68 eV off (root mean square), where 0.5 was allowed and predicting no change gives 0.70. A change of insulator was 0.69 eV off for electrons, against 0.64, and 0.87 for holes, against 0.92. Without silica, both were about twice as far off as predicting no change. Against internal photoemission, the conduction edges of insulators other than silica lay 0.5 eV too low on silicon, on average, and 0.5 eV too high on germanium. Barriers for holes were 0.7 eV too high on average, and Al₂O₃'s and HfO₂'s on silicon 0.9 to 2.3 eV too high. Nine of the alloy channels weren't compared, SiGe among them. The channel's gap, which the barrier for electrons subtracts, is unchecked, as are the density, the permittivity and the bonds.", "properties": {}}, "caveats": ["The potential feels no long-range field, and it sets where the ions near the interface end up, and so the interface's dipole. Melting eight pairs again in r²SCAN moved their mean barriers by up to 0.7 eV, and the standard errors leave that out.", "A stack has a gap if r²SCAN gives it over 0.3 eV at its one k-point. The others are averaged in, and the mean is unsound if they are the majority.", "By our own rule, a cell is partly crystallised if its cations' strongest Bragg peak is over half a perfect crystal's. Glassy ones have 0.15 to 0.4 of it, and some lie between.", "The hybrid's gaps of these glasses can miss those of real films by about 2 eV either way. Silica's is 9.9 eV against a measured 8.9 (Afanas'ev and Stesmans, 2000)."], "this_stack": {"electron_barrier_ev": 2.39, "hole_barrier_ev": 2.75, "r2scan_gap_at_one_k_point_ev": 1.536}, "mean_of_all_stacks": {"electron_barrier_ev": 2.218, "hole_barrier_ev": 2.922, "percent_with_a_gap": 100.0}, "partly_crystallised": false, "strongest_bragg_peak_of_the_cations": 0.166, "mean_atom_of_the_channel_faces": {"bonds_to_insulator_anions": 2.062, "bonds_to_insulator_cations": 0.625, "bonds_along_the_face": 0.0, "share_with_under_four_bonds": 0.062}, "largest_force_left_ev_angstrom": 0.203, "quench_ps": 13.8, "structure_from_learned_potential": {"lattice_angstrom": [[11.782, 0.0, 0.0], [0.0, 11.782, 0.0], [0.0, 0.0, 33.613]], "sites_fractional": [["Ga", 0.9943, 0.9896, 0.4409], ["In", 0.2639, 0.2779, 0.4367], ["Ga", 0.9789, 0.5155, 0.4371], ["In", 0.2903, 0.7925, 0.4384], ["Ga", 0.5064, 0.0095, 0.4338], ["In", 0.7808, 0.2814, 0.4405], ["Ga", 0.4855, 0.4903, 0.4425], ["In", 0.7756, 0.7764, 0.4352], ["As", 0.1061, 0.3835, 0.3969], ["As", 0.3874, 0.1376, 0.3939], ["As", 0.1209, 0.8782, 0.3946], ["As", 0.3917, 0.6326, 0.3978], ["As", 0.614, 0.3739, 0.398], ["As", 0.8902, 0.129, 0.3975], ["As", 0.6194, 0.8784, 0.3937], ["As", 0.8851, 0.638, 0.389], ["Ga", 0.003, 0.2517, 0.3509], ["In", 0.2535, 0.0057, 0.3504], ["Ga", 0.0072, 0.7572, 0.3485], ["In", 0.25, 0.5056, 0.3528], ["Ga", 0.5049, 0.2554, 0.35], ["In", 0.7555, 0.0071, 0.3507], ["Ga", 0.5041, 0.7511, 0.3502], ["In", 0.747, 0.4993, 0.3513], ["As", 0.1151, 0.125, 0.3067], ["As", 0.385, 0.375, 0.3067], ["As", 0.1151, 0.625, 0.3067], ["As", 0.385, 0.875, 0.3067], ["As", 0.6151, 0.125, 0.3067], ["As", 0.885, 0.375, 0.3067], ["As", 0.6151, 0.625, 0.3067], ["As", 0.885, 0.875, 0.3067], ["Ga", 0.0, 0.0, 0.2629], ["In", 0.25, 0.25, 0.2629], ["Ga", 0.0, 0.5, 0.2629], ["In", 0.25, 0.75, 0.2629], ["Ga", 0.5, 0.0, 0.2629], ["In", 0.75, 0.25, 0.2629], ["Ga", 0.5, 0.5, 0.2629], ["In", 0.75, 0.75, 0.2629], ["As", 0.1151, 0.375, 0.2191], ["As", 0.385, 0.125, 0.2191], ["As", 0.1151, 0.875, 0.2191], ["As", 0.385, 0.625, 0.2191], ["As", 0.6151, 0.375, 0.2191], ["As", 0.885, 0.125, 0.2191], ["As", 0.6151, 0.875, 0.2191], ["As", 0.885, 0.625, 0.2191], ["Ga", 0.0, 0.25, 0.1753], ["In", 0.25, 0.0, 0.1753], ["Ga", 0.0, 0.75, 0.1753], ["In", 0.25, 0.5, 0.1753], ["Ga", 0.5, 0.25, 0.1753], ["In", 0.75, 0.0, 0.1753], ["Ga", 0.5, 0.75, 0.1753], ["In", 0.75, 0.5, 0.1753], ["As", 0.1151, 0.125, 0.1314], ["As", 0.385, 0.375, 0.1314], ["As", 0.1151, 0.625, 0.1314], ["As", 0.385, 0.875, 0.1314], ["As", 0.6151, 0.125, 0.1314], ["As", 0.885, 0.375, 0.1314], ["As", 0.6151, 0.625, 0.1314], ["As", 0.885, 0.875, 0.1314], ["Ga", 0.9985, 0.9985, 0.0863], ["In", 0.2431, 0.2605, 0.0861], ["Ga", 0.0043, 0.4977, 0.0875], ["In", 0.2476, 0.7495, 0.0898], ["Ga", 0.5078, 0.9975, 0.0907], ["In", 0.7475, 0.252, 0.0841], ["Ga", 0.5027, 0.4946, 0.0863], ["In", 0.7533, 0.749, 0.0875], ["As", 0.1195, 0.3925, 0.0365], ["As", 0.39, 0.1234, 0.0493], ["As", 0.1062, 0.8586, 0.044], ["As", 0.3773, 0.6241, 0.0464], ["As", 0.6088, 0.3737, 0.0372], ["As", 0.8923, 0.1267, 0.0394], ["As", 0.631, 0.8905, 0.0456], ["As", 0.8923, 0.6212, 0.0426], ["Ga", 0.9859, 0.2783, 0.9951], ["In", 0.2701, 0.974, 0.0144], ["Ga", 0.0072, 0.7256, 0.9924], ["In", 0.2369, 0.5467, 0.9899], ["Ga", 0.4943, 0.2017, 0.9942], ["In", 0.7506, 0.0181, 0.9897], ["Ga", 0.4862, 0.7713, 0.0144], ["In", 0.7748, 0.4907, 0.9963], ["Mg", 0.1127, 0.0489, 0.8717], ["Mg", 0.9611, 0.2004, 0.6089], ["Mg", 0.6141, 0.7178, 0.7153], ["Mg", 0.2204, 0.2594, 0.6448], ["O", 0.1613, 0.1383, 0.6801], ["Mg", 0.3144, 0.3685, 0.5153], ["O", 0.0083, 0.8087, 0.5388], ["Mg", 0.1771, 0.1501, 0.7436], ["O", 0.5066, 0.0644, 0.8799], ["Mg", 0.0112, 0.9629, 0.9546], ["O", 0.4531, 0.3334, 0.5439], ["O", 0.5241, 0.5945, 0.8921], ["Mg", 0.7383, 0.536, 0.4854], ["O", 0.1748, 0.0281, 0.9655], ["Mg", 0.591, 0.0576, 0.8281], ["O", 0.9056, 0.5758, 0.7903], ["Mg", 0.0264, 0.6807, 0.6775], ["O", 0.051, 0.5892, 0.5859], ["O", 0.5695, 0.3989, 0.61], ["Mg", 0.7307, 0.3667, 0.6227], ["Mg", 0.7008, 0.9586, 0.7522], ["O", 0.9749, 0.9463, 0.7102], ["Mg", 0.4081, 0.5329, 0.7727], ["O", 0.5116, 0.186, 0.8006], ["Mg", 0.3122, 0.0634, 0.6937], ["O", 0.3667, 0.5178, 0.7169], ["O", 0.0795, 0.9114, 0.9043], ["O", 0.1988, 0.8338, 0.4899], ["Mg", 0.637, 0.0274, 0.6786], ["Mg", 0.2521, 0.6568, 0.8242], ["O", 0.6317, 0.6571, 0.658], ["Mg", 0.9178, 0.4535, 0.8304], ["Mg", 0.4403, 0.7416, 0.5839], ["O", 0.2641, 0.2524, 0.5886], ["O", 0.6531, 0.1872, 0.6538], ["Mg", 0.2149, 0.9759, 0.7999], ["O", 0.3381, 0.3829, 0.8017], ["O", 0.7926, 0.3699, 0.755], ["O", 0.9646, 0.5174, 0.686], ["O", 0.6755, 0.9123, 0.941], ["O", 0.0376, 0.6014, 0.4779], ["Mg", 0.8985, 0.1863, 0.9099], ["O", 0.3964, 0.876, 0.9853], ["Mg", 0.0619, 0.5216, 0.5288], ["O", 0.8186, 0.9766, 0.5393], ["O", 0.0388, 0.7414, 0.7335], ["Mg", 0.7186, 0.0878, 0.5128], ["Mg", 0.4461, 0.3921, 0.9322], ["O", 0.3987, 0.2358, 0.952], ["O", 0.0197, 0.3477, 0.7996], ["Mg", 0.1278, 0.9843, 0.6303], ["O", 0.7444, 0.7084, 0.4927], ["Mg", 0.3225, 0.4166, 0.861], ["Mg", 0.2319, 0.5734, 0.5869], ["O", 0.7064, 0.9557, 0.6277], ["O", 0.3646, 0.5287, 0.9493], ["Mg", 0.3606, 0.3446, 0.7137], ["O", 0.3702, 0.5256, 0.6166], ["O", 0.9717, 0.0543, 0.6355], ["O", 0.0602, 0.8195, 0.6335], ["Mg", 0.8375, 0.3343, 0.539], ["Mg", 0.5386, 0.56, 0.6231], ["Mg", 0.1227, 0.3321, 0.5696], ["O", 0.1108, 0.6497, 0.9592], ["O", 0.5669, 0.5512, 0.4839], ["O", 0.918, 0.2522, 0.6969], ["Mg", 0.355, 0.6031, 0.6676], ["O", 0.9144, 0.8633, 0.4625], ["Mg", 0.7352, 0.5836, 0.7956], ["O", 0.8089, 0.2192, 0.4966], ["O", 0.356, 0.0627, 0.5298], ["O", 0.7013, 0.4067, 0.6792], ["O", 0.5393, 0.8349, 0.5451], ["O", 0.6127, 0.4132, 0.9419], ["Mg", 0.4196, 0.944, 0.7565], ["Mg", 0.5169, 0.3465, 0.8126], ["O", 0.9046, 0.8257, 0.9689], ["Mg", 0.6554, 0.0808, 0.9058], ["Mg", 0.2402, 0.9173, 0.9252], ["Mg", 0.7509, 0.8418, 0.8276], ["O", 0.1685, 0.3751, 0.7225], ["Mg", 0.2167, 0.1805, 0.9393], ["Mg", 0.8677, 0.8037, 0.7257], ["Mg", 0.6603, 0.3858, 0.8848], ["O", 0.7381, 0.2365, 0.9006], ["Mg", 0.4723, 0.1729, 0.5475], ["O", 0.8569, 0.7764, 0.873], ["Mg", 0.0421, 0.221, 0.5039], ["Mg", 0.7058, 0.2827, 0.9553], ["O", 0.5297, 0.323, 0.724], ["O", 0.5893, 0.0451, 0.4776], ["O", 0.6071, 0.0813, 0.5586], ["O", 0.2119, 0.239, 0.4948], ["O", 0.2479, 0.3019, 0.8944], ["O", 0.7561, 0.4968, 0.8531], ["Mg", 0.7402, 0.764, 0.9655], ["Mg", 0.682, 0.9122, 0.5716], ["O", 0.0632, 0.34, 0.6277], ["Mg", 0.7484, 0.2516, 0.7016], ["Mg", 0.397, 0.1889, 0.891], ["O", 0.3736, 0.8247, 0.9046], ["Mg", 0.7082, 0.1217, 0.6049], ["Mg", 0.8756, 0.5092, 0.7383], ["O", 0.1933, 0.6444, 0.6714], ["O", 0.8158, 0.5115, 0.6167], ["Mg", 0.9977, 0.0039, 0.5456], ["Mg", 0.1066, 0.6048, 0.8898], ["O", 0.571, 0.9449, 0.7869], ["O", 0.3659, 0.4067, 0.4608], ["Mg", 0.9746, 0.4872, 0.6229], ["Mg", 0.349, 0.2131, 0.7935], ["Mg", 0.0439, 0.6622, 0.7857], ["Mg", 0.8108, 0.9137, 0.9033], ["O", 0.466, 0.7846, 0.7344], ["O", 0.846, 0.4454, 0.4541], ["Mg", 0.046, 0.766, 0.4828], ["Mg", 0.499, 0.7872, 0.7952], ["O", 0.8325, 0.884, 0.7777], ["Mg", 0.3746, 0.6478, 0.9051], ["O", 0.4821, 0.3458, 0.8724], ["Mg", 0.0815, 0.3362, 0.8954], ["O", 0.05, 0.1679, 0.5594], ["Mg", 0.3957, 0.3636, 0.6021], ["O", 0.4111, 0.6528, 0.8121], ["Mg", 0.5519, 0.601, 0.8378], ["O", 0.812, 0.2512, 0.5907], ["Mg", 0.1694, 0.4062, 0.7818], ["Mg", 0.3894, 0.9514, 0.8657], ["O", 0.2726, 0.0582, 0.8915], ["Mg", 0.2207, 0.1212, 0.5587], ["O", 0.3423, 0.1858, 0.7368], ["O", 0.6255, 0.1424, 0.9699], ["O", 0.8499, 0.3397, 0.9759], ["Mg", 0.7197, 0.7959, 0.6472], ["Mg", 0.4839, 0.9642, 0.5154], ["O", 0.053, 0.2461, 0.9467], ["O", 0.2079, 0.146, 0.8053], ["Mg", 0.4186, 0.8562, 0.6831], ["Mg", 0.5474, 0.3144, 0.6645], ["Mg", 0.9219, 0.906, 0.6544], ["O", 0.5677, 0.6149, 0.5687], ["Mg", 0.921, 0.2728, 0.7565], ["O", 0.736, 0.4674, 0.5374], ["Mg", 0.5079, 0.8562, 0.9397], ["O", 0.0105, 0.1346, 0.7602], ["Mg", 0.9931, 0.1061, 0.6929], ["Mg", 0.5307, 0.1645, 0.7407], ["O", 0.4714, 0.0109, 0.7011], ["O", 0.572, 0.7217, 0.9707], ["O", 0.994, 0.4848, 0.8831], ["Mg", 0.9662, 0.9778, 0.7722], ["O", 0.0979, 0.7065, 0.8403], ["O", 0.0666, 0.0506, 0.4852], ["O", 0.3874, 0.9318, 0.4606], ["O", 0.6476, 0.7177, 0.8135], ["O", 0.0601, 0.9633, 0.822], ["Mg", 0.7691, 0.5653, 0.6705], ["O", 0.8692, 0.0433, 0.9376], ["O", 0.7648, 0.6067, 0.9454], ["O", 0.9973, 0.3706, 0.5299], ["Mg", 0.1352, 0.8752, 0.7124], ["Mg", 0.8454, 0.8188, 0.524], ["O", 0.7239, 0.9873, 0.8597], ["Mg", 0.0356, 0.3626, 0.6867], ["O", 0.2119, 0.4621, 0.5455], ["O", 0.7301, 0.5989, 0.7325], ["Mg", 0.2452, 0.0053, 0.4884], ["Mg", 0.1994, 0.549, 0.7202], ["Mg", 0.6458, 0.4373, 0.7363], ["O", 0.795, 0.7589, 0.579], ["O", 0.4124, 0.7452, 0.642], ["Mg", 0.834, 0.6063, 0.8901], ["O", 0.1855, 0.5713, 0.7777], ["O", 0.3582, 0.904, 0.8119], ["O", 0.2537, 0.9162, 0.6659], ["Mg", 0.5947, 0.5797, 0.9415], ["O", 0.156, 0.9749, 0.5728], ["Mg", 0.7437, 0.5992, 0.576], ["Mg", 0.588, 0.695, 0.5174], ["O", 0.6908, 0.1095, 0.7292], ["O", 0.2595, 0.5659, 0.8736], ["Mg", 0.5718, 0.448, 0.5488], ["Mg", 0.9682, 0.7362, 0.5912], ["Mg", 0.0136, 0.8342, 0.8579], ["Mg", 0.0534, 0.1911, 0.8147], ["O", 0.2729, 0.7321, 0.5778], ["O", 0.2365, 0.9766, 0.7429], ["O", 0.3772, 0.2998, 0.6575], ["Mg", 0.2337, 0.7753, 0.6344], ["O", 0.5734, 0.4885, 0.7907], ["O", 0.0185, 0.1885, 0.8705], ["Mg", 0.176, 0.8286, 0.5485], ["O", 0.8696, 0.7442, 0.667], ["O", 0.7008, 0.862, 0.7044]]}, "structure_after_r2scan": {"lattice_angstrom": [[11.782, 0.0, 0.0], [0.0, 11.782, 0.0], [0.0, 0.0, 33.613]], "sites_fractional": [["Ga", 0.9897, 0.9784, 0.441], ["In", 0.2522, 0.2683, 0.4376], ["Ga", 0.9705, 0.5072, 0.4374], ["In", 0.2847, 0.7792, 0.4385], ["Ga", 0.4978, 0.9992, 0.434], ["In", 0.7767, 0.271, 0.4407], ["Ga", 0.4762, 0.4804, 0.4424], ["In", 0.7678, 0.7681, 0.4347], ["As", 0.1002, 0.3784, 0.3968], ["As", 0.3823, 0.1332, 0.3948], ["As", 0.1182, 0.8705, 0.3945], ["As", 0.3893, 0.6258, 0.3969], ["As", 0.6093, 0.3657, 0.3986], ["As", 0.8898, 0.1229, 0.3974], ["As", 0.6139, 0.8727, 0.393], ["As", 0.8811, 0.6326, 0.3888], ["Ga", 0.9999, 0.2482, 0.3507], ["In", 0.2498, 0.0018, 0.3511], ["Ga", 0.0034, 0.7532, 0.3486], ["In", 0.2459, 0.5005, 0.3532], ["Ga", 0.5002, 0.2507, 0.3504], ["In", 0.7519, 0.0029, 0.3512], ["Ga", 0.5, 0.7472, 0.3498], ["In", 0.742, 0.4937, 0.352], ["As", 0.1151, 0.125, 0.3067], ["As", 0.385, 0.375, 0.3067], ["As", 0.1151, 0.625, 0.3067], ["As", 0.385, 0.875, 0.3067], ["As", 0.6151, 0.125, 0.3067], ["As", 0.885, 0.375, 0.3067], ["As", 0.6151, 0.625, 0.3067], ["As", 0.885, 0.875, 0.3067], ["Ga", 0.0, 0.0, 0.2629], ["In", 0.25, 0.25, 0.2629], ["Ga", 0.0, 0.5, 0.2629], ["In", 0.25, 0.75, 0.2629], ["Ga", 0.5, 0.0, 0.2629], ["In", 0.75, 0.25, 0.2629], ["Ga", 0.5, 0.5, 0.2629], ["In", 0.75, 0.75, 0.2629], ["As", 0.1151, 0.375, 0.2191], ["As", 0.385, 0.125, 0.2191], ["As", 0.1151, 0.875, 0.2191], ["As", 0.385, 0.625, 0.2191], ["As", 0.6151, 0.375, 0.2191], ["As", 0.885, 0.125, 0.2191], ["As", 0.6151, 0.875, 0.2191], ["As", 0.885, 0.625, 0.2191], ["Ga", 0.0, 0.25, 0.1753], ["In", 0.25, 0.0, 0.1753], ["Ga", 0.0, 0.75, 0.1753], ["In", 0.25, 0.5, 0.1753], ["Ga", 0.5, 0.25, 0.1753], ["In", 0.75, 0.0, 0.1753], ["Ga", 0.5, 0.75, 0.1753], ["In", 0.75, 0.5, 0.1753], ["As", 0.1151, 0.125, 0.1314], ["As", 0.385, 0.375, 0.1314], ["As", 0.1151, 0.625, 0.1314], ["As", 0.385, 0.875, 0.1314], ["As", 0.6151, 0.125, 0.1314], ["As", 0.885, 0.375, 0.1314], ["As", 0.6151, 0.625, 0.1314], ["As", 0.885, 0.875, 0.1314], ["Ga", 0.9974, 0.9991, 0.0861], ["In", 0.243, 0.2596, 0.0852], ["Ga", 0.0071, 0.494, 0.0866], ["In", 0.2488, 0.7469, 0.0905], ["Ga", 0.506, 0.9991, 0.0905], ["In", 0.7485, 0.2506, 0.0832], ["Ga", 0.5053, 0.4909, 0.0861], ["In", 0.7553, 0.7466, 0.0873], ["As", 0.1218, 0.3895, 0.0347], ["As", 0.3845, 0.1175, 0.0485], ["As", 0.1003, 0.8515, 0.0467], ["As", 0.3775, 0.6184, 0.0478], ["As", 0.6083, 0.3704, 0.0363], ["As", 0.8887, 0.1213, 0.0387], ["As", 0.6306, 0.8896, 0.0472], ["As", 0.889, 0.6128, 0.0432], ["Ga", 0.9842, 0.2703, 0.9945], ["In", 0.2664, 0.96, 0.0155], ["Ga", 0.0046, 0.7188, 0.9947], ["In", 0.2462, 0.5483, 0.9881], ["Ga", 0.4898, 0.1924, 0.9929], ["In", 0.7439, 0.0074, 0.9887], ["Ga", 0.4868, 0.7675, 0.0178], ["In", 0.7752, 0.4859, 0.9937], ["Mg", 0.103, 0.0264, 0.8697], ["Mg", 0.946, 0.1835, 0.6077], ["Mg", 0.6011, 0.6976, 0.7151], ["Mg", 0.2071, 0.2406, 0.6452], ["O", 0.148, 0.1167, 0.6801], ["Mg", 0.2995, 0.3648, 0.5145], ["O", 0.9984, 0.7993, 0.5385], ["Mg", 0.1611, 0.1207, 0.745], ["O", 0.4924, 0.0534, 0.8794], ["Mg", 0.9994, 0.9488, 0.9541], ["O", 0.437, 0.325, 0.5427], ["O", 0.5484, 0.6246, 0.8939], ["Mg", 0.7272, 0.5242, 0.4845], ["O", 0.1654, 0.0043, 0.9672], ["Mg", 0.5778, 0.0466, 0.8279], ["O", 0.8953, 0.5569, 0.7905], ["Mg", 0.0112, 0.6636, 0.6759], ["O", 0.0351, 0.5775, 0.5866], ["O", 0.5545, 0.381, 0.6094], ["Mg", 0.7144, 0.3482, 0.623], ["Mg", 0.6834, 0.9403, 0.7519], ["O", 0.9613, 0.9295, 0.7102], ["Mg", 0.3941, 0.5323, 0.7706], ["O", 0.4924, 0.1686, 0.8005], ["Mg", 0.2984, 0.0423, 0.6955], ["O", 0.3518, 0.5052, 0.716], ["O", 0.0649, 0.8932, 0.9042], ["O", 0.1922, 0.8176, 0.49], ["Mg", 0.6219, 0.0101, 0.6789], ["Mg", 0.2384, 0.6446, 0.8259], ["O", 0.62, 0.6385, 0.658], ["Mg", 0.9107, 0.4441, 0.8339], ["Mg", 0.4293, 0.7259, 0.5848], ["O", 0.2528, 0.2349, 0.5887], ["O", 0.6344, 0.1699, 0.6546], ["Mg", 0.2004, 0.9473, 0.8006], ["O", 0.3203, 0.365, 0.7981], ["O", 0.7762, 0.3519, 0.7539], ["O", 0.9453, 0.5016, 0.6844], ["O", 0.6665, 0.8996, 0.9412], ["O", 0.0258, 0.5902, 0.4792], ["Mg", 0.8882, 0.1745, 0.9078], ["O", 0.3959, 0.867, 0.9877], ["Mg", 0.0476, 0.5088, 0.5301], ["O", 0.8062, 0.9625, 0.539], ["O", 0.0245, 0.7207, 0.7325], ["Mg", 0.7093, 0.0767, 0.513], ["Mg", 0.4262, 0.3729, 0.9275], ["O", 0.3893, 0.2158, 0.9513], ["O", 0.0056, 0.332, 0.7982], ["Mg", 0.1176, 0.972, 0.6311], ["O", 0.7338, 0.6975, 0.4914], ["Mg", 0.3149, 0.4101, 0.8557], ["Mg", 0.2161, 0.5606, 0.5885], ["O", 0.6886, 0.9396, 0.6271], ["O", 0.381, 0.5257, 0.948], ["Mg", 0.3409, 0.3309, 0.7151], ["O", 0.3577, 0.5114, 0.6158], ["O", 0.9586, 0.0388, 0.6349], ["O", 0.0488, 0.8067, 0.6333], ["Mg", 0.8231, 0.3215, 0.5401], ["Mg", 0.5272, 0.5422, 0.6232], ["Mg", 0.1113, 0.3161, 0.5695], ["O", 0.1125, 0.6468, 0.9622], ["O", 0.5555, 0.5415, 0.4838], ["O", 0.9041, 0.2351, 0.6973], ["Mg", 0.3408, 0.5866, 0.6665], ["O", 0.9073, 0.8528, 0.4618], ["Mg", 0.7246, 0.5683, 0.7946], ["O", 0.807, 0.2052, 0.4964], ["O", 0.3435, 0.0534, 0.5275], ["O", 0.6836, 0.3901, 0.679], ["O", 0.5279, 0.8218, 0.5453], ["O", 0.5928, 0.3944, 0.9397], ["Mg", 0.411, 0.9175, 0.7601], ["Mg", 0.5029, 0.3346, 0.8038], ["O", 0.8976, 0.8153, 0.972], ["Mg", 0.6398, 0.0764, 0.9058], ["Mg", 0.2241, 0.8945, 0.9256], ["Mg", 0.7287, 0.8389, 0.8264], ["O", 0.1521, 0.3681, 0.7212], ["Mg", 0.2115, 0.1534, 0.9433], ["Mg", 0.8529, 0.7845, 0.7252], ["Mg", 0.6519, 0.3723, 0.8835], ["O", 0.7293, 0.2264, 0.9], ["Mg", 0.4537, 0.1651, 0.5474], ["O", 0.8287, 0.7747, 0.8726], ["Mg", 0.023, 0.2094, 0.5038], ["Mg", 0.6995, 0.2759, 0.9547], ["O", 0.5128, 0.307, 0.7264], ["O", 0.5828, 0.0325, 0.4771], ["O", 0.589, 0.0702, 0.5572], ["O", 0.1929, 0.2391, 0.4948], ["O", 0.2618, 0.2911, 0.8932], ["O", 0.7363, 0.4859, 0.8516], ["Mg", 0.7346, 0.7505, 0.9652], ["Mg", 0.6737, 0.8925, 0.5715], ["O", 0.049, 0.3229, 0.6274], ["Mg", 0.7329, 0.2355, 0.7028], ["Mg", 0.3751, 0.163, 0.8911], ["O", 0.3643, 0.8108, 0.9065], ["Mg", 0.6867, 0.1062, 0.6049], ["Mg", 0.8644, 0.4909, 0.7386], ["O", 0.179, 0.6291, 0.6698], ["O", 0.8, 0.4915, 0.6157], ["Mg", 0.9881, 0.988, 0.546], ["Mg", 0.0949, 0.5802, 0.8892], ["O", 0.5654, 0.9171, 0.7919], ["O", 0.354, 0.4, 0.4599], ["Mg", 0.9591, 0.4699, 0.6215], ["Mg", 0.3293, 0.1948, 0.7938], ["Mg", 0.0311, 0.647, 0.7857], ["Mg", 0.7948, 0.912, 0.9019], ["O", 0.4548, 0.7588, 0.7384], ["O", 0.8374, 0.436, 0.4532], ["Mg", 0.0378, 0.7544, 0.4828], ["Mg", 0.4923, 0.7603, 0.8008], ["O", 0.8161, 0.867, 0.7767], ["Mg", 0.3801, 0.641, 0.8998], ["O", 0.4841, 0.3754, 0.8641], ["Mg", 0.0914, 0.3087, 0.8952], ["O", 0.0366, 0.1527, 0.5587], ["Mg", 0.3809, 0.3497, 0.6024], ["O", 0.4007, 0.6286, 0.8183], ["Mg", 0.5416, 0.5588, 0.84], ["O", 0.7946, 0.233, 0.5904], ["Mg", 0.1522, 0.3957, 0.78], ["Mg", 0.3782, 0.9344, 0.8671], ["O", 0.259, 0.0382, 0.8937], ["Mg", 0.207, 0.1074, 0.5571], ["O", 0.3219, 0.1686, 0.7371], ["O", 0.6204, 0.1332, 0.969], ["O", 0.8469, 0.3304, 0.975], ["Mg", 0.7035, 0.7807, 0.6481], ["Mg", 0.4791, 0.9578, 0.5173], ["O", 0.0602, 0.2322, 0.9485], ["O", 0.1944, 0.1174, 0.8085], ["Mg", 0.4038, 0.8348, 0.6863], ["Mg", 0.5306, 0.2996, 0.6657], ["Mg", 0.9111, 0.8906, 0.6542], ["O", 0.5562, 0.6015, 0.5688], ["Mg", 0.9057, 0.2555, 0.757], ["O", 0.7217, 0.4537, 0.5361], ["Mg", 0.5021, 0.8351, 0.9409], ["O", 0.9964, 0.1164, 0.7615], ["Mg", 0.9792, 0.0897, 0.6924], ["Mg", 0.5096, 0.1463, 0.7398], ["O", 0.4571, 0.9892, 0.7054], ["O", 0.568, 0.7098, 0.9755], ["O", 0.0122, 0.4437, 0.8801], ["Mg", 0.9511, 0.959, 0.7723], ["O", 0.0809, 0.6851, 0.8417], ["O", 0.0622, 0.0369, 0.4852], ["O", 0.3795, 0.9194, 0.4594], ["O", 0.6415, 0.6937, 0.8209], ["O", 0.045, 0.9352, 0.8215], ["Mg", 0.7591, 0.5471, 0.6701], ["O", 0.8605, 0.0344, 0.9378], ["O", 0.7446, 0.5941, 0.9452], ["O", 0.9819, 0.359, 0.532], ["Mg", 0.12, 0.8557, 0.712], ["Mg", 0.8358, 0.8059, 0.5229], ["O", 0.7115, 0.9888, 0.8594], ["Mg", 0.0199, 0.3479, 0.6861], ["O", 0.1972, 0.4505, 0.5469], ["O", 0.723, 0.586, 0.7321], ["Mg", 0.2376, 0.9869, 0.4873], ["Mg", 0.1851, 0.5386, 0.7195], ["Mg", 0.6321, 0.4241, 0.7347], ["O", 0.7836, 0.7433, 0.5771], ["O", 0.401, 0.7302, 0.6432], ["Mg", 0.7264, 0.6347, 0.8821], ["O", 0.1779, 0.5615, 0.7779], ["O", 0.3445, 0.8777, 0.8143], ["O", 0.2428, 0.8987, 0.6672], ["Mg", 0.5663, 0.5618, 0.9469], ["O", 0.1477, 0.9613, 0.5733], ["Mg", 0.7316, 0.5838, 0.5758], ["Mg", 0.577, 0.6831, 0.5173], ["O", 0.6715, 0.0922, 0.73], ["O", 0.2541, 0.5547, 0.8758], ["Mg", 0.5574, 0.4361, 0.5485], ["Mg", 0.9561, 0.7252, 0.5908], ["Mg", 0.9929, 0.8121, 0.8591], ["Mg", 0.0422, 0.1782, 0.8151], ["O", 0.2615, 0.7179, 0.5784], ["O", 0.2215, 0.9531, 0.7441], ["O", 0.3618, 0.2868, 0.6585], ["Mg", 0.2216, 0.7623, 0.6345], ["O", 0.5584, 0.4814, 0.7854], ["O", 0.0154, 0.1681, 0.8715], ["Mg", 0.1668, 0.8157, 0.5489], ["O", 0.8557, 0.7307, 0.6659], ["O", 0.6819, 0.8449, 0.7041]]}, "definitions": "The barrier for holes is the channel's valence edge less the insulator's, and that for electrons is the insulator's conduction edge less the channel's. By our own rule, the glass's valence edge passes over one filled level for every 20 anions, which in oxides usually puts it 0.2 to 0.7 eV under the highest, and with nitrogen can put it further. Its conduction edge passes over up to as many empty levels that are spread over fewer than ten atoms.", "run_times": ["r²SCAN and HSE06 on the channel's crystal in our DFT code (8 atoms): 279 s on 16 vCPUs (AMD EPYC).", "melt, quench and vibrations of the glass with PET-MAD, 6 runs (132 atoms): 2,167 to 2,276 s each on 4 vCPUs (AMD EPYC).", "r²SCAN relaxation of the glass in our DFT code, 6 runs (132 atoms): 111 to 925 s each on 16 vCPUs (AMD EPYC, Intel Xeon).", "levels of the glass in our DFT code, once with HSE06 and twice with dielectric-dependent PBE0, 6 runs (132 atoms): 323 to 548 s each on 16 vCPUs (AMD EPYC).", "melt and quench of the insulator on the channel with PET-MAD, 10 runs (282 atoms): 1,409 to 3,086 s each on 16 vCPUs (AMD EPYC).", "r²SCAN relaxation of the stack in our DFT code, 10 runs (282 atoms): 256 to 547 s each on 16 vCPUs (AMD EPYC, Intel Xeon)."]}